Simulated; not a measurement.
{"formula": "BaSrGa4O8", "space_group": "P-31m", "property": "elastic stiffness", "method": {"name": "r²SCAN, from the stresses under strains of about 1% with the atoms relaxed, at 0 K", "program": "dft", "known_error": "In our tests of r²SCAN on semiconductors and insulators without moments, the bulk modulus was typically 6% from the measured one (167 crystals), and the shear modulus 4%, mostly too high (57)."}, "notes": ["The constants are the independent ones, in Voigt's notation, with x along a and y in the plane of a and b.", "The first three moduli are a polycrystal's, as Hill's means of Reuss's and Voigt's bounds, and they give the sound speeds and the Debye temperature. The hydrostatic bulk modulus is a single crystal's, in the limit of zero pressure. The minimum conductivity is Cahill's estimate of what vibrations alone would carry in the same solid fully disordered, at high temperature, and isn't the crystal's.", "An elastically stable crystal can still have unstable vibrations.", "The remaining notes are on the crystal's structure and ground state.", "The gap in r²SCAN is typically 20 to 30% too narrow, by our tests."], "structure": {"cell": {"a": 5.382, "c": 8.126}, "sites": [["Ba", "1a", 0, 0, 0], ["Sr", "1b", 0, 0, 0.5], ["Ga", "4h", "1/3", "2/3", 0.2246], ["O", "2c", "1/3", "2/3", 0], ["O", "6k", 0.345, 0, 0.2909]], "relaxed_in": "r²SCAN", "starting_structure": "a calculated one from the Open Quantum Materials Database"}, "values": {"bulk_modulus_GPa": 101, "shear_modulus_GPa": 41.2, "young_modulus_GPa": 109, "poisson_ratio": 0.32, "elastically_stable": true, "elastic_constants_GPa": {"C11": 168, "C12": 98.8, "C13": 60.5, "C33": 147, "C44": 43.3, "C15": -0.1}, "density_g_per_cm3": 5.15, "hydrostatic_bulk_modulus_GPa": 100.0, "bulk_modulus_bounds_GPa": [100.0, 103], "shear_modulus_bounds_GPa": [40.6, 41.8], "universal_anisotropy_index": 0.17, "bulk_over_shear_modulus": 2.46, "young_moduli_along_x_y_z_GPa": [105, 105, 119], "linear_compressibilities_along_x_y_z_per_TPa": [2.71, 2.71, 4.59], "longitudinal_sound_speed_km_per_s": 5.51, "transverse_sound_speed_km_per_s": 2.83, "mean_sound_speed_km_per_s": 3.17, "debye_temperature_K": 386, "minimum_lattice_thermal_conductivity_W_per_m_K": 1.0}, "ground_state": {"method": "r²SCAN", "program": "dft", "energy_above_hull_meV_per_atom": 15, "magnetic_order": "none"}, "notes_on_the_results": {"notes": ["The remaining notes are on the crystal's structure and ground state.", "The crystal lies 15 meV per atom above another structure of this formula, one from OQMD in space group Imm2."]}, "run_times": {"this_property": ["r²SCAN relaxation in a fixed cell for the elastic constants, 5 runs (14 atoms, 144 k-points): from 7 s (2 steps) to 19 s (5 steps) on 16 vCPUs (AMD EPYC), summing to 74 s."]}}